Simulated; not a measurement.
{"property": "how strain changes a point defect's energies", "host": "C54 TiSi2", "formula": "TiSi2", "defect": "P on a site of Ti", "symbol": "P_Ti", "method": "Plane-wave PAW DFT, in a supercell of 96 sites with 4×4×4 k-points, Methfessel–Paxton smearing of 0.2 eV and the defect's own symmetry, at 0 K and without vibrations, dispersion or spin–orbit coupling. It started on that site and was rattled and relaxed, and no other site was searched. PBEsol relaxed the atoms to 0.005 eV/Å without strain, and to 0.01 at each strain of the series. r²SCAN and RPBE each moved the atoms again, without strain. Each method has its own lattice and elastic constants, and its cutoff's middle is 390 eV in PBEsol, 450 eV in r²SCAN and 390 eV in RPBE. Each relaxed cell was searched for lower electronic states of that symmetry. A strained one starts from the unstrained structure and magnetic order, so another form may come lower under strain. Dipoles come from the stress less the perfect supercell's, averaged over the defect's own symmetry.", "known_error": "On about 4×4×4 k-points the main method (PBEsol, or RPBE in Fe, Co and Ni) missed 63 measured volumes of solutes and vacancies in elemental metals by just over 25% of their mean size on average, with every clear sign right, which narrowly fails a mark that was set beforehand. It was worst in iron and for both vacancies that were checked, whose contractions came out about twice the measured ones. No compound was checked. The series' departures from straight lines depend on the k-mesh, and are unsure.", "definitions": "Strain and stress are positive in tension. The conventional cell's a lies along x and its b in the plane of x and y, and tensors are listed as xx, yy, zz, yz, xz and xy. The elastic dipole is minus the formation energy's slope in the strain, with the atoms' chemical potentials fixed. The relaxation volume is that energy's slope in the pressure, where 1 Å³ is 6.24 meV/GPa. It's the crystal's change of volume at a fixed number of sites. An atom's listed neighbours are only its nearest, and may leave out bonds that are over about a tenth longer. Under biaxial strain the crystal is a film on the named plane with a free face, and under uniaxial stress a bar along the named direction with free sides, both by linear elasticity.", "notes": ["In this host the slopes under biaxial strain or uniaxial stress may depend on the k-mesh. In three of eight repeats on a finer k-mesh in non-cubic metals, a single defect's slope under biaxial strain or uniaxial stress moved by 12 to 17%, while its volume held."], "host_crystal": {"space_group": "Fddd", "a_b_c_Å": {"PBEsol": [4.761, 8.179, 8.499], "r²SCAN": [4.779, 8.228, 8.52], "RPBE": [4.836, 8.321, 8.611]}, "volume_per_atom_Å3": {"PBEsol": 13.79, "r²SCAN": 13.96, "RPBE": 14.44}, "bulk_modulus_GPa": {"PBEsol": 151, "r²SCAN": 147, "RPBE": 133}, "elastic_constants_in_PBEsol_GPa": {"C11": 336, "C12": 31, "C13": 87, "C22": 338, "C23": 27, "C33": 428, "C44": 76, "C55": 111, "C66": 124}}, "structure_in_PBEsol": {"point_group_within_0.04_Å": "2", "in_words": "One P has 3 Si at 2.31 to 2.42 Å and 2 Si at 2.58 Å, and lies 0.80 Å from a site of Ti, which in the perfect crystal has 10 neighbours at a mean 2.66 Å. The host's other largest moves are Si by 0.35 Å.", "nearest_atoms_Å": ["P 0.00 0.00 0.00", "Si 0.00 2.31 0.00", "Si -1.18 -0.20 -2.10", "Si 1.18 -0.20 2.10", "Si -2.50 0.64 0.03", "Si 2.50 0.64 -0.03"]}, "Bader_charges_and_volumes_in_PBEsol": "P -1.00 e and 16.8 Å³; the perfect host's Si -0.54 e and 15.6 Å³; the perfect host's Ti +1.08 e and 10.2 Å³", "elastic_dipole_eV": {"PBEsol": [-2.0, 8.5, 4.5, 0.0, 5.1, 0.0], "r²SCAN": [-2.7, 11.0, 4.5, 0.0, 4.5, 0.0], "RPBE": [-1.5, 8.2, 4.4, 0.0, 4.2, 0.0]}, "relaxation_volume_Å3": {"PBEsol": 4.0, "r²SCAN": 5.1, "RPBE": 4.7}, "slopes_of_the_formation_energy": {"meV_per_%_of_biaxial_strain": {"(0 0 1)": {"PBEsol": -52, "r²SCAN": -71, "RPBE": -56}}, "meV_per_%_of_strain_under_uniaxial_stress": {"[1 0 0]": {"PBEsol": 36, "r²SCAN": 42, "RPBE": 29}}}, "agreement_of_the_methods": "Each of the defect's volumes and slopes has 3 methods. Of the 3 that aren't close to zero, they agree on every sign, and their range is a median 27% of the largest size.", "series_in_PBEsol": {"hydrostatic_pressure": {"volume_change_%": [-1.5, 0.0, 1.5], "pressure_GPa": [2.35, 0.0, -2.19], "defect": {"change_in_formation_energy_meV": [55, 0, -59], "mean_distance_from_P_to_its_5_nearest_Si_Å": [2.449, 2.459, 2.468]}}, "biaxial_strain_on_(0 0 1)": {"strain_%": [-2.0, -1.0, 0.0, 1.0, 2.0], "stress_GPa": [-7.89, -3.73, 0.0, 3.33, 6.28], "volume_change_per_unit_strain": 1.73, "defect": {"change_in_formation_energy_meV": [67, 43, 0, -60, -136], "mean_distance_from_P_to_its_5_nearest_Si_Å": [2.444, 2.452, 2.459, 2.465, 2.474]}}, "uniaxial_stress_along_[1 0 0]": {"strain_%": [-1.0, 0.0, 1.0], "stress_GPa": [-3.27, 0.0, 3.06], "volume_change_per_unit_strain": 0.73, "defect": {"change_in_formation_energy_meV": [-44, 0, 29], "mean_distance_from_P_to_its_5_nearest_Si_Å": [2.449, 2.459, 2.468]}}}, "run_times": ["PBEsol relaxation, in the DFT code (96 atoms): 39 s on 32 vCPUs (AMD EPYC).", "PBEsol relaxation and search for lower states of the perfect supercell, in the DFT code (96 atoms): 91 s on 32 vCPUs (AMD EPYC).", "PBEsol relaxation and search for lower states, in the DFT code (96 atoms): 172 s on 32 vCPUs (AMD EPYC).", "PBEsol relaxations and searches for lower states under strain of the perfect supercell, in the DFT code, 3 runs (96 atoms): 197 to 378 s each on 32 vCPUs (AMD EPYC).", "PBEsol relaxations and searches for lower states under strain, in the DFT code, 3 runs (96 atoms): 327 to 1,050 s each on 32 vCPUs (AMD EPYC, Intel Xeon).", "r²SCAN relaxation and search for lower states of the perfect supercell, in the DFT code (96 atoms): 160 s on 32 vCPUs (AMD EPYC).", "r²SCAN relaxation and search for lower states, in the DFT code (96 atoms): 711 s on 32 vCPUs (Intel Xeon).", "RPBE relaxation and search for lower states of the perfect supercell, in the DFT code (96 atoms): 89 s on 32 vCPUs (AMD EPYC).", "RPBE relaxation and search for lower states, in the DFT code (96 atoms): 247 s on 32 vCPUs (Intel Xeon)."]}